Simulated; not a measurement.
{"formula": "VSbS2", "space_group": "C2/c", "property": "Bader charges", "method": {"name": "r²SCAN, with Bader's analysis of the density", "program": "our DFT code", "known_error": "In our tests on over 100 crystals, our DFT code's and VASP's mean charges of an element differed by 0.01 e in the median, and by about 0.3 e at most, in perchlorates, where our DFT code's match a calculation with all the electrons."}, "notes": ["A Bader charge is not an oxidation state: in a salt it's usually smaller, and in an alloy it also counts how the atoms share the space.", "Our own script averages the atoms' charges, and gives any maximum of the density on a bond between two like atoms of a non-metal or metalloid to those atoms.", "Electrons between the atoms, as in an electride, count as an atom's unless the density has a maximum there.", "The values leave out spin–orbit coupling.", "The remaining notes are on the crystal's structure and ground state.", "Without a U, r²SCAN can turn an insulating sulfide or selenide with moments into a metal, as r²SCAN did GaV₄S₈ in our tests, though most such metals had no gap in HSE06 either.", "r²SCAN can give a metal moments that are too large, or that the real one lacks, and can choose the wrong order."], "caution": "The crystal's structure or ground state is in some doubt; see the notes after the results.", "values": {"mean_charges_e": {"V": 1.53, "Sb": 0.47, "S": -1.0}, "mean_basin_volumes_Å3": {"V": 9.4, "Sb": 28.1, "S": 22.8}}, "structure": {"cell": {"a": 16.488, "b": 3.354, "c": 6.075, "beta": 98.66}, "sites": [["V", "4c", 0.25, 0.25, 0], ["Sb", "4e", 0, 0.1425, 0.25], ["S", "8f", 0.1656, 0.2438, 0.2985]], "relaxed_in": "r²SCAN", "starting_structure": "a calculated one from the Alexandria database"}, "ground_state": {"method": "r²SCAN", "program": "our DFT code", "energy_above_hull_meV_per_atom": 83, "magnetic_order": "antiferromagnetic"}, "notes_on_the_results": {"notes": ["The remaining notes are on the crystal's structure and ground state.", "Against the structure on which the magnetic orders were first compared, the lowest one's relaxation strains the crystal by up to 3.0% and shifts atoms by up to 0.05 Å."]}, "run_times": {"this_property": ["Our DFT code, r²SCAN single point with Bader charges (8 atoms, 576 k-points, spin-polarised): 35 s on 16 vCPUs (AMD EPYC)."]}}